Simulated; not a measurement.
{"formula": "La2Cr3O12", "space_group": "Fddd", "property": "band gap under pressure", "method": {"name": "r²SCAN, from cells of slightly less and more volume with the shape and atoms relaxed, at 0 K", "program": "dft", "known_error": "In our tests of r²SCAN on nine mostly stiff crystals without moments, the gap's dE/d ln V was on average 1.0 eV from the measured one and its dE/dP 7 meV per GPa, though a soft crystal's error per GPa can be many times that."}, "notes": ["The remaining notes are on the crystal's structure and ground state.", "In a chromate or an alkali metal's vanadate, the gap in r²SCAN can be too wide, as four were by 15 to 23% in our tests."], "caution": "Some of these results are doubtful; see the notes after them.", "values": {"gap_slope_with_pressure_meV_per_GPa": 11.8, "gap_slope_with_log_volume_eV": -0.69, "least_direct_gap_slope_with_log_volume_eV": -0.69, "hydrostatic_bulk_modulus_GPa": 58.9}, "structure": {"origin_choice": 2, "cell": {"a": 6.494, "b": 10.489, "c": 31.517}, "sites": [["La", "16g", 0.125, 0.125, 0.2961], ["Cr", "8a", 0.125, 0.125, 0.125], ["Cr", "16g", 0.125, 0.125, 0.4613], ["O", "32h", 0.019, 0.2847, 0.3448], ["O", "32h", 0.0243, 0.2881, 0.6823], ["O", "32h", 0.0398, 0.2881, 0.0101]], "relaxed_in": "r²SCAN", "starting_structure": "a guess, made by putting other elements into another crystal's structure, and relaxing or resizing it with learned potentials"}, "ground_state": {"method": "r²SCAN", "program": "dft", "energy_above_hull_meV_per_atom": 0, "band_gap_eV": 2.53, "magnetic_order": "none"}, "notes_on_the_results": {"notes": ["With 2% less and more volume (steps of 0.02 in ln V), and the shape and atoms relaxed, the pressure changes by +1.22 and −1.13 GPa, which is a bulk modulus of 58.9 GPa. Each 1% of volume changes a by 0.16%, b by 0.15% and c by 0.69%.", "The r²SCAN gap changes by +13 meV when squeezed and by −15 meV when stretched, so dE/d ln V is −0.69 eV and dE/dP is 11.8 meV per GPa.", "The gap stays direct, so the least direct gap has nearly the same slope.", "A slope of under 1 eV in the volume is within the method's error, so even its sign is unsure."]}, "run_times": {"this_property": ["r²SCAN relaxation in a fixed cell, 8 runs (34 atoms, 72 k-points): from 13 s (2 steps) to 61 s (5 steps) on 16 vCPUs, summing to 3.7 min.", "r²SCAN single point with band energies, 3 runs (34 atoms, 15 k-points, bands at 30 k-points): 6 to 22 s each on 16 vCPUs, summing to 37 s.", "Together these used 69 vCPU-minutes."]}}